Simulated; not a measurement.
{"formula": "CaMg(PO4)F", "space_group": "C2/c", "property": "elastic stiffness", "method": {"name": "r²SCAN, from the stresses under strains of about 1% with the atoms relaxed, at 0 K", "program": "dft", "known_error": "In our tests of r²SCAN on semiconductors and insulators without moments, the bulk modulus was typically 6% from the measured one (167 crystals), and the shear modulus 4%, mostly too high (57)."}, "notes": ["The constants are the independent ones, in Voigt's notation, with x along a and y in the plane of a and b.", "The first three moduli are a polycrystal's, as Hill's means of Reuss's and Voigt's bounds, and they give the sound speeds and the Debye temperature. The hydrostatic bulk modulus is a single crystal's, in the limit of zero pressure. The minimum conductivity is Cahill's estimate of what vibrations alone would carry in the same solid fully disordered, at high temperature, and isn't the crystal's.", "An elastically stable crystal can still have unstable vibrations.", "The remaining notes are on the crystal's structure and ground state.", "The gap in r²SCAN is typically 20 to 30% too narrow, by our tests."], "caution": "Some of these results are doubtful; see the notes after them.", "structure": {"cell": {"a": 6.517, "b": 8.733, "c": 6.918, "beta": 112.48}, "sites": [["Ca", "4e", 0, 0.337, 0.25], ["Mg", "4a", 0, 0, 0], ["P", "4e", 0, 0.679, 0.25], ["O", "8f", 0.1083, 0.2197, 0.6312], ["O", "8f", 0.1707, 0.4279, 0.9097], ["F", "4e", 0, 0.0838, 0.25]], "relaxed_in": "r²SCAN", "starting_structure": "a calculated one from the Materials Project"}, "values": {"bulk_modulus_GPa": 103, "shear_modulus_GPa": 46.2, "young_modulus_GPa": 121, "poisson_ratio": 0.3, "elastically_stable": true, "elastic_constants_GPa": {"C11": 193, "C12": 57.2, "C13": 47.6, "C22": 256, "C23": 69.9, "C33": 151, "C44": 34.4, "C55": 61.4, "C66": 42.0, "C15": 23.8, "C25": -1.7, "C35": -7.1, "C46": 24.0}, "density_g_per_cm3": 3.26, "hydrostatic_bulk_modulus_GPa": 99.5, "bulk_modulus_bounds_GPa": [99.5, 105], "shear_modulus_bounds_GPa": [36.6, 55.9], "universal_anisotropy_index": 2.7, "bulk_over_shear_modulus": 2.22, "young_moduli_along_x_y_z_GPa": [161, 217, 124], "linear_compressibilities_along_x_y_z_per_TPa": [3.61, 1.84, 4.6], "longitudinal_sound_speed_km_per_s": 7.1, "transverse_sound_speed_km_per_s": 3.77, "mean_sound_speed_km_per_s": 4.21, "debye_temperature_K": 558, "minimum_lattice_thermal_conductivity_W_per_m_K": 1.6}, "measured": ["Measured: density 3.32 g/cm³ (isokite, natural mineral, about 1.6 wt% SrO).", "Measured: density 3.24 g/cm³ (isokite)."], "ground_state": {"method": "r²SCAN", "program": "dft", "energy_above_hull_meV_per_atom": 0, "magnetic_order": "none"}, "notes_on_the_results": {"notes": ["The crystal is so anisotropic that its polycrystal's shear modulus, and what follows from that, is only a rough guide."]}, "run_times": {"this_property": ["r²SCAN relaxation in a fixed cell for the elastic constants, 9 runs (16 atoms, 96 k-points): from 9 s (1 step) to 20 s (7 steps) on 16 vCPUs (AMD EPYC), summing to 2.2 min."]}}